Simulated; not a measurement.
{"formula": "BaCO3", "space_group": "Pnma", "property": "quasiparticle band gap", "method": {"name": "G₀W₀ from r²SCAN, without phonons or spin–orbit coupling, but for the values that name the coupling", "program": "dft", "known_error": "In our tests on 11 crystals to which it gave over 7 eV, G₀W₀ from r²SCAN missed the measured band gap by 0.45 eV on average and by up to 0.9, and was too wide in all five oxides and too narrow in three of four fluorides."}, "notes": ["For the gap with spin–orbit coupling, each band edge is moved as the coupling moves it in r²SCAN.", "Excitons absorb light below this gap: by some tens of meV in a covalent semiconductor, by up to several tenths of an eV in an oxide, and by 1 to 4 eV where molecular ions or separate groups, such as NO₂⁻ or VO₄³⁻, hold them.", "The DFT code gives the quasiparticle levels, and our own scripts extrapolate them in plane waves and k-points and interpolate them onto a denser mesh of k-points.", "Coordinates of k are in the reciprocal axes of the conventional cell."], "caution": "Some of these results are doubtful; see the notes after them.", "structure": {"cell": {"a": 6.396, "b": 5.332, "c": 8.948}, "sites": [["Ba", "4c", 0.2458, 0.25, 0.0838], ["C", "4c", 0.0823, 0.25, 0.7441], ["O", "4c", 0.0892, 0.25, 0.6001], ["O", "8d", 0.0825, 0.0406, 0.8163]], "relaxed_in": "r²SCAN", "starting_structure": "a measured one from the Crystallography Open Database"}, "values": {"band_gap_eV": 7.77, "gap_type": "direct, or nearly so", "valence_top_at": "Γ", "conduction_bottom_at": "Γ", "least_direct_gap_eV": 7.77, "numerical_error_eV": 0.12, "quasiparticle_weight_at_valence_top": 0.8, "quasiparticle_weight_at_conduction_bottom": 0.86, "gap_between_the_same_states_in_r²SCAN_eV": 5.0, "gap_between_the_same_states_with_bare_exchange_eV": 15.2, "band_gap_with_spin_orbit_eV": 7.77, "least_direct_gap_with_spin_orbit_eV": 7.77}, "ground_state": {"method": "r²SCAN", "program": "dft", "energy_above_hull_meV_per_atom": 0, "band_gap_eV": 5.0, "magnetic_order": "none"}, "notes_on_the_results": {"notes": ["Other k-points, in another valley or along a flat band, lie so near an edge in energy that whether the gap is direct is too close to tell. Taken at face value, the valence band is 0.02 eV lower at the zone-boundary point k = (0.5, 0, 0) than at Γ.", "On 18 k-points, with the screening and the empty bands cut off at 100 eV, G₀W₀'s gap is an unconverged 7.17 eV. Extrapolating the mesh, from 8 and 18 points, changes that by 0.00 eV. Extrapolating the basis, by runs with harder PAW files and cutoffs of up to 260 eV on a coarser mesh, and by a remainder that is fitted to higher cutoffs in small cells, changes it by +0.61 eV. The numerical error is about ±0.12 eV, mostly from the basis.", "Leaving out phonons usually makes so wide a gap wider than the real one, but G₀W₀ itself can fall short here, and the two errors then partly cancel: against measured gaps with the phonons' narrowing removed, G₀W₀ from r²SCAN was 0.3 eV too narrow in MgO and 0.9 in LiF.", "Spin–orbit coupling changes r²SCAN's gap by under 0.02 eV."]}, "run_times": {"this_property": ["G₀W₀@r²SCAN quasiparticle energies with their ground state, 4 runs (20 atoms): from 17 s (2 k-points, 757 bands, 100 eV screening cutoff) to 62 s (2 k-points, 1,533 bands, 165 eV screening cutoff) on 4 vCPUs (AMD EPYC), summing to 2.5 min.", "G₀W₀@r²SCAN quasiparticle energies with their ground state, 2 runs (20 atoms): 20 s (18 k-points, 757 bands, 100 eV screening cutoff) and 49 s (2 k-points, 2,969 bands, 260 eV screening cutoff) on 16 vCPUs (AMD EPYC).", "r²SCAN single point with band energies (20 atoms, 36 k-points, bands at 7 k-points): 11 s on 4 vCPUs (AMD EPYC).", "r²SCAN+SOC single point with band energies (20 atoms, 36 k-points, with a search for the band edges over many further k-points): 19 s on 16 vCPUs (AMD EPYC).", "Together these used 34 vCPU-minutes."]}}